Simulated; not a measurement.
{"material": "amorphous SiO₂/largely crystalline HfO₂ with an oxide layer of 75% Ge and 25% Pa", "family": "dipole layers between amorphous silica and largely crystalline hafnia", "design": {"dopant": "Pa", "codopant": "Ge", "share": 75}, "added_cations_1e14_per_cm2": {"Ge": 5.44, "Pa": 1.81}, "method": "Learned potentials made this structure. NEP89 quenched the two films, and PET-MAD relaxed them, and then, with every mass set to 25 u, melted the middle of the stack at 5000 K, held it at 3200 K for 4.5 ps, cooled it to 1400 K in 9 ps and then to 100 K, and relaxed it. r²SCAN at 500 eV (PAW, Γ point, dipole correction) then relaxed it for up to 12 steps, towards 0.12 eV/Å. Atoms tagged 0 stayed where the potentials put them, and those tagged 2 moved as one body. The undoped stacks' and crystalline oxides' values were calculated beforehand in the DFT code, with the same PAW files. A threshold shift is the vacuum step of a blank, which is the same stack with a layer of HfO₂, less this stack's.", "check_against_measurements": "This method missed its check: for six elements, differences between mean shifts were 0.32 V off, where 0.25 was allowed and predicting no change gives 0.44. That supports a large change's direction, and not its size. The other quantities are unchecked. No measured shift was compared for Ge. No measured shift was compared for Pa.", "limits": "There is no silicon channel, gate metal or fixed charge, and the layer was put at the interface by hand. The potentials have no explicit long-range electrostatics. PET-MAD's energies favour large dipoles more than r²SCAN's do, so it probably exaggerates differences between layers. The slab's free faces can set its gap. The melt's height is fixed by an assumed volume for each oxide, which the added thickness mostly repeats.", "note": "This is one small glass. Its step scatters from glass to glass by 0.6 to 1.2 V, depending on the layer, so only the mean of many is a prediction. A state's shares are as the DFT code divides it among the atoms, and another division would give other shares.", "zero_of_the_shifts": "The blank only adds HfO₂ to HfO₂, which should shift nothing, yet its vacuum step lies 0.26 ± 0.05 V from that of the stack with no layer, for an unknown cause. So the zero of these shifts is unsure by about that much, and those from the blank were mostly more negative than the measured ones. This layer's mean shift is negative from the blank and positive from the stack with no layer, so the calculation doesn't show which way it moves a threshold.", "threshold_shift_of_all_cells_V": {"mean": -0.126, "standard_error": 0.066, "cells": 125, "mean_from_the_stack_with_no_layer": 0.135}, "r2SCAN": {"vacuum_step_hafnia_less_silica_eV": -1.549, "slab_gap_eV": 3.398, "highest_filled_state_shares": {"Si": 0.0, "O": 0.95, "Hf": 0.03, "Pa": 0.02, "Ge": 0.01}, "lowest_empty_state_shares": {"Si": 0.01, "O": 0.37, "Hf": 0.03, "Pa": 0.34, "Ge": 0.24}, "threshold_shift_V": -0.292, "largest_force_left_eV_per_angstrom": 0.092, "dopants": {"Ge": {"effective_coordination_number": 3.94, "oxygen_bond_angstrom": 1.766, "share_of_its_oxygens_on_Si": 0.45, "share_of_its_oxygens_on_Hf": 0.3}, "Pa": {"effective_coordination_number": 6.18, "oxygen_bond_angstrom": 2.215, "share_of_its_oxygens_on_Si": 0.23, "share_of_its_oxygens_on_Hf": 0.69}}, "Si_O_Si_bridges": 42, "oxygens_on_one_Si": 12, "O_O_bonds": 0}, "structure_from_the_learned_potentials": {"cell_angstrom": [10.5, 10.5, 29.0], "elements": "Si O O O O Si Si O O O Si O Si O O Si Si O Si Si O O O O O O O Si O O Si O O O O O O O Si O Si Si O O Si O Si O O O O Si O O O O Si O O O Si O O Si O O Si O O Si Si Si O O O O Hf O O Hf Hf O O O O O Hf O O O O O Hf O O O Hf O O O O O O Hf O O Hf Hf Hf O O O O O Hf O O Hf Hf Hf O O Hf O O Hf O O O O Hf Hf O O Hf O Hf O Hf Hf O Hf Hf O O O O O O Pa Pa O O Ge Ge O Ge Ge Ge O O O Ge O O O O O O", "tags": "1111101001001000110101010100110100111100100110101001001000011110010110111121112112111211121211222122111121221212211111122222212121221122221222221111111111111111111111111", "positions_angstrom": [[7.018, 3.674, 14.302], [7.706, 7.36, 12.914], [4.718, 7.02, 13.936], [6.106, 8.897, 11.912], [6.639, 4.948, 13.417], [1.683, 9.349, 5.778], [9.109, 6.956, 9.475], [3.358, 4.165, 8.374], [4.925, 0.256, 5.536], [8.308, 8.129, 10.331], [9.61, 0.079, 5.962], [5.833, 0.377, 8.002], [3.251, 2.546, 12.798], [0.012, 7.313, 8.654], [5.95, 8.423, 5.206], [5.747, 9.278, 8.272], [8.648, 2.405, 9.879], [0.634, 4.276, 14.603], [7.364, 8.308, 6.05], [6.292, 2.338, 11.773], [2.105, 6.207, 7.621], [0.342, 4.355, 12.143], [8.967, 1.576, 5.784], [8.474, 3.731, 15.015], [4.511, 8.769, 7.327], [5.312, 8.589, 9.662], [7.072, 8.589, 7.634], [4.584, 9.181, 5.733], [9.326, 1.16, 10.77], [2.205, 1.788, 11.778], [1.116, 0.447, 8.083], [4.729, 2.739, 12.088], [8.209, 4.13, 6.474], [3.106, 8.949, 5.055], [9.584, 1.95, 13.192], [2.805, 4.075, 13.017], [7.309, 2.99, 10.665], [6.221, 0.813, 11.266], [8.014, 2.541, 6.706], [8.266, 6.064, 8.375], [7.722, 8.582, 11.82], [0.682, 6.831, 7.25], [0.907, 7.991, 6.171], [0.316, 10.211, 13.078], [5.27, 10.283, 12.077], [1.533, 2.036, 8.068], [9.587, 0.572, 12.336], [8.243, 2.182, 8.278], [1.5, 5.097, 9.965], [2.145, 10.183, 7.09], [6.48, 2.259, 6.299], [2.745, 0.802, 10.588], [10.131, 0.107, 7.52], [10.202, 5.732, 6.594], [6.975, 2.412, 13.253], [7.892, 6.78, 5.881], [8.597, 5.654, 6.825], [3.987, 2.076, 7.108], [8.492, 9.428, 5.643], [9.584, 5.986, 10.664], [1.398, 4.801, 13.283], [3.828, 6.444, 9.479], [9.82, 3.531, 9.826], [5.31, 1.259, 6.74], [0.48, 10.253, 5.084], [3.584, 1.793, 9.616], [3.064, 2.584, 8.306], [1.571, 0.079, 9.665], [5.666, 6.382, 11.266], [2.675, 5.5, 8.941], [4.609, 7.373, 10.522], [0.068, 4.716, 10.613], [9.174, 0.231, 18.232], [3.661, 10.49, 16.442], [1.993, 9.344, 22.131], [5.213, 0.075, 13.652], [5.53, 6.914, 19.874], [3.856, 5.554, 20.105], [8.992, 9.344, 22.13], [0.296, 9.399, 18.32], [2.084, 6.82, 19.726], [3.744, 9.018, 23.944], [3.59, 2.794, 19.801], [0.268, 5.516, 20.32], [9.886, 7.922, 14.791], [1.989, 1.371, 21.93], [0.178, 4.183, 18.759], [7.279, 8.064, 19.631], [3.531, 0.218, 20.262], [5.492, 4.092, 22.13], [7.257, 2.772, 20.194], [8.993, 4.096, 22.133], [5.421, 1.812, 19.871], [2.042, 8.245, 18.194], [3.742, 1.325, 23.884], [0.241, 6.577, 23.894], [3.744, 10.457, 22.413], [1.892, 5.349, 18.344], [7.243, 6.576, 23.889], [1.994, 4.096, 22.128], [3.883, 8.076, 19.892], [7.313, 0.278, 20.177], [8.994, 2.984, 18.334], [3.64, 9.551, 18.431], [0.245, 3.766, 23.943], [9.21, 8.092, 17.599], [5.492, 7.872, 23.52], [0.242, 10.459, 22.414], [7.368, 4.181, 18.753], [7.241, 3.766, 23.945], [0.248, 0.185, 20.214], [0.242, 9.02, 23.943], [8.99, 1.372, 21.933], [1.894, 0.33, 18.246], [3.598, 4.087, 18.052], [1.755, 6.364, 13.319], [1.615, 2.824, 18.055], [9.006, 1.549, 19.84], [8.972, 6.899, 19.769], [8.992, 7.872, 23.52], [8.994, 6.623, 21.936], [3.744, 6.576, 23.892], [5.492, 2.62, 23.519], [5.49, 1.371, 21.933], [0.242, 1.326, 23.886], [1.983, 1.384, 16.443], [7.241, 9.017, 23.944], [5.268, 8.232, 17.587], [5.49, 6.619, 21.936], [9.059, 5.474, 18.373], [8.992, 2.621, 23.519], [1.992, 7.873, 23.524], [0.227, 2.794, 20.23], [7.288, 5.492, 20.362], [0.243, 5.211, 22.421], [5.493, 9.342, 22.128], [3.743, 5.21, 22.418], [7.243, 1.325, 23.89], [1.914, 1.618, 19.871], [7.243, 5.208, 22.418], [1.991, 6.623, 21.939], [1.993, 2.621, 23.516], [7.244, 10.459, 22.416], [3.742, 3.767, 23.944], [6.777, 1.021, 16.683], [5.893, 3.356, 15.392], [3.465, 7.816, 11.603], [5.561, 3.328, 18.4], [7.533, 9.282, 15.921], [5.108, 1.32, 15.447], [7.198, 9.841, 17.971], [0.159, 8.003, 19.811], [8.45, 9.9, 12.384], [3.106, 7.477, 13.28], [9.968, 2.937, 14.592], [2.332, 8.75, 14.186], [5.607, 6.64, 16.768], [8.522, 7.861, 15.911], [0.642, 9.204, 14.533], [0.232, 1.974, 15.779], [5.302, 0.292, 18.565], [7.161, 6.645, 15.826], [6.143, 6.52, 12.951], [4.21, 5.613, 16.718], [3.809, 10.336, 11.346], [0.8, 9.938, 16.126], [3.185, 1.798, 14.247], [3.601, 2.642, 16.658], [6.231, 5.892, 18.249]]}, "structure_after_r2SCAN": {"cell_angstrom": [10.5, 10.5, 29.0], "elements": "Si O O O O Si Si O O O Si O Si O O Si Si O Si Si O O O O O O O Si O O Si O O O O O O O Si O Si Si O O Si O Si O O O O Si O O O O Si O O O Si O O Si O O Si O O Si Si Si O O O O Hf O O Hf Hf O O O O O Hf O O O O O Hf O O O Hf O O O O O O Hf O O Hf Hf Hf O O O O O Hf O O Hf Hf Hf O O Hf O O Hf O O O O Hf Hf O O Hf O Hf O Hf Hf O Hf Hf O O O O O O Pa Pa O O Ge Ge O Ge Ge Ge O O O Ge O O O O O O", "tags": "1111101001001000110101010100110100111100100110101001001000011110010110111121112112111211121211222122111121221212211111122222212121221122221222221111111111111111111111111", "positions_angstrom": [[7.25, 3.691, 14.075], [7.893, 7.383, 12.768], [5.002, 7.024, 13.9], [6.188, 8.904, 11.902], [6.821, 4.856, 13.066], [1.683, 9.349, 5.778], [9.11, 6.971, 9.451], [3.358, 4.165, 8.374], [4.925, 0.256, 5.536], [8.347, 8.203, 10.238], [9.61, 0.079, 5.962], [5.833, 0.377, 8.002], [3.329, 2.57, 12.611], [0.012, 7.313, 8.654], [5.95, 8.423, 5.206], [5.747, 9.278, 8.272], [8.727, 2.408, 9.83], [0.98, 4.052, 14.558], [7.364, 8.308, 6.05], [6.382, 2.283, 11.681], [2.105, 6.207, 7.621], [0.374, 4.536, 12.213], [8.967, 1.576, 5.784], [8.75, 3.845, 14.659], [4.511, 8.769, 7.327], [5.341, 8.582, 9.658], [7.072, 8.589, 7.634], [4.584, 9.181, 5.733], [9.412, 1.089, 10.564], [2.247, 1.784, 11.662], [1.116, 0.447, 8.083], [4.833, 2.712, 11.977], [8.209, 4.13, 6.474], [3.106, 8.949, 5.055], [9.759, 1.962, 12.91], [2.924, 4.125, 12.699], [7.411, 2.981, 10.639], [6.267, 0.782, 11.112], [8.014, 2.541, 6.706], [8.266, 6.064, 8.375], [7.804, 8.647, 11.733], [0.682, 6.831, 7.25], [0.907, 7.991, 6.171], [0.488, 10.162, 12.721], [5.318, 10.278, 11.967], [1.533, 2.036, 8.068], [9.72, 0.551, 12.116], [8.243, 2.182, 8.278], [1.511, 5.151, 9.994], [2.145, 10.183, 7.09], [6.48, 2.259, 6.299], [2.777, 0.746, 10.524], [10.131, 0.107, 7.52], [10.202, 5.732, 6.594], [7.072, 2.328, 13.168], [7.892, 6.78, 5.881], [8.597, 5.654, 6.825], [3.987, 2.076, 7.108], [8.492, 9.428, 5.643], [9.559, 6.013, 10.659], [1.581, 4.799, 13.258], [3.885, 6.404, 9.435], [9.896, 3.54, 9.881], [5.31, 1.259, 6.74], [0.48, 10.253, 5.084], [3.62, 1.744, 9.567], [3.064, 2.584, 8.306], [1.58, 0.035, 9.639], [5.826, 6.38, 11.161], [2.675, 5.5, 8.941], [4.698, 7.309, 10.461], [0.08, 4.776, 10.653], [9.381, 0.258, 17.745], [3.822, 10.523, 15.929], [2.231, 9.454, 21.53], [5.267, 0.2, 13.505], [5.75, 6.994, 19.262], [4.09, 5.622, 19.482], [9.23, 9.454, 21.528], [0.531, 9.498, 17.785], [2.297, 6.935, 19.149], [3.982, 9.128, 23.342], [3.805, 2.895, 19.3], [0.459, 5.607, 19.722], [10.11, 7.84, 14.354], [2.227, 1.482, 21.328], [0.39, 4.286, 18.158], [7.49, 8.157, 19.068], [3.878, 0.345, 19.652], [5.73, 4.203, 21.528], [7.503, 2.855, 19.602], [9.231, 4.206, 21.531], [5.647, 1.868, 19.267], [2.282, 8.339, 17.643], [3.98, 1.435, 23.282], [0.48, 6.687, 23.293], [3.982, 10.567, 21.812], [2.09, 5.466, 17.789], [7.481, 6.686, 23.288], [2.232, 4.206, 21.526], [4.114, 8.164, 19.337], [7.465, 0.38, 19.548], [9.222, 3.063, 17.738], [3.869, 9.641, 17.859], [0.483, 3.876, 23.341], [9.354, 8.15, 17.094], [5.73, 7.982, 22.918], [0.48, 10.569, 21.812], [7.581, 4.255, 18.147], [7.479, 3.876, 23.343], [0.498, 0.293, 19.656], [0.48, 9.13, 23.341], [9.228, 1.482, 21.331], [2.133, 0.412, 17.729], [3.788, 4.201, 17.597], [2.01, 6.315, 13.553], [1.85, 2.95, 17.482], [9.233, 1.664, 19.248], [9.198, 6.971, 19.156], [9.23, 7.982, 22.919], [9.232, 6.734, 21.334], [3.982, 6.686, 23.29], [5.73, 2.731, 22.918], [5.728, 1.481, 21.332], [0.48, 1.436, 23.284], [2.202, 1.461, 15.894], [7.479, 9.127, 23.342], [5.478, 8.269, 17.04], [5.728, 6.729, 21.334], [9.278, 5.56, 17.742], [9.231, 2.731, 22.917], [2.23, 7.983, 22.922], [0.446, 2.895, 19.632], [7.533, 5.582, 19.749], [0.481, 5.321, 21.819], [5.732, 9.453, 21.526], [3.982, 5.32, 21.817], [7.481, 1.435, 23.289], [2.14, 1.738, 19.291], [7.481, 5.318, 21.816], [2.229, 6.734, 21.337], [2.231, 2.731, 22.914], [7.482, 10.569, 21.815], [3.98, 3.877, 23.342], [7.272, 1.058, 16.156], [6.202, 3.48, 15.253], [3.59, 7.69, 11.588], [5.764, 3.411, 17.903], [7.68, 9.222, 15.396], [5.41, 1.408, 15.307], [7.465, 9.851, 17.445], [0.392, 8.078, 19.246], [8.527, 9.956, 12.309], [3.334, 7.414, 13.275], [10.149, 2.863, 14.362], [2.542, 8.809, 13.916], [5.744, 6.684, 16.162], [8.687, 7.819, 15.394], [0.823, 9.154, 14.162], [0.269, 1.769, 15.495], [5.536, 0.458, 17.771], [7.343, 6.589, 15.274], [6.379, 6.488, 12.821], [4.345, 5.661, 16.208], [3.845, 10.271, 11.26], [0.94, 9.906, 15.725], [3.201, 1.874, 14.061], [3.896, 2.622, 16.307], [6.43, 5.954, 17.644]]}, "run_times": ["melt and quench of 2 cells with the learned potential PET-MAD, 64 runs (169 atoms): 3,075 to 6,263 s each on 4 vCPUs (AMD EPYC, Intel Xeon).", "r²SCAN relaxation, 128 runs (169 atoms): 196 to 2,552 s each on 16 vCPUs (AMD EPYC, Intel Xeon).", "HSE06 single point, 4 runs (169 atoms): 433 to 587 s each on 16 vCPUs (AMD EPYC)."]}